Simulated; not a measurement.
{"formula": "Pd2Ga3", "space_group": "P-3m1", "property": "electron–phonon coupling and superconductivity", "method": {"name": "Harmonic phonons and their coupling to the electrons by linear response in r²SCAN, without spin–orbit coupling, and then the isotropic Eliashberg equations, with an assumed μ* of 0.13, the conventional value (arXiv:cond-mat/9604124), which we take at the phonons' root mean square energy", "program": "dft", "known_error": "In our tests on 39 superconductors it gave 0.3 to 5.5 times the measured transition temperature, and typically 1.3 times, on 20 its λ was typically 1.5 times the value inferred from experiment, and a few metals that hardly superconduct, or don't, got transitions of up to 12 K."}, "notes": ["The mesh of phonons stands for a supercell 13 Å wide. The electrons' smearing of 0.4 eV, with which the phonons were calculated, can hide a weak charge-density wave. For the sums over the Fermi surface, the phonons and their coupling were interpolated onto a much denser mesh.", "Our own script gets the gap at 0 K, which is Δ and not 2Δ, from the isotropic transition by Mitrović's fit, the coherence length from that gap, and the penetration depth from λ and the plasma energy, as means over directions for a crystal without defects."], "caution": "Some of these results are doubtful; see the notes after them.", "structure": {"cell": {"a": 4.254, "c": 5.174}, "sites": [["Pd", "2d", "1/3", "2/3", 0.1513], ["Ga", "1a", 0, 0, 0], ["Ga", "2d", "1/3", "2/3", 0.6387]], "relaxed_in": "r²SCAN", "starting_structure": "a calculated one from the Alexandria database"}, "values": {"electron_phonon_coupling_lambda": 0.44, "lambda_by_the_element_that_moves": {"Pd": 0.2, "Ga": 0.24}, "three_lowest_branches_share_of_lambda_percent": 45, "most_strongly_coupled_share_of_the_zone_that_gives_half_of_lambda_percent": 38, "superconducting_temperature_K": 0.43, "superconducting_temperature_at_other_mu_star_K": {"0.10": 0.86, "0.16": 0.17}, "superconducting_temperature_anisotropic_K": 0.39, "superconducting_temperature_by_mcmillans_formula_K": 0.49, "superconducting_temperature_by_allen_and_dynes_formula_K": 0.5, "superconducting_gap_meV": 0.065, "london_penetration_depth_nm": 43, "coherence_length_nm": 1800, "sommerfeld_coefficient_with_phonon_enhancement_mJ_per_K2_per_mol_of_formula_units": 4.9, "states_of_both_spins_at_fermi_level_per_eV_per_atom": 0.29, "plasma_energy_eV": 5.5, "root_mean_square_fermi_speed_1e6_m_per_s": 0.81, "coupling_weighted_logarithmic_mean_phonon_energy_meV": 12, "coupling_weighted_root_mean_square_phonon_energy_meV": 14, "lambda_times_mean_square_phonon_energy_meV2": 86, "phonon_energy_below_which_half_of_lambda_lies_meV": 12, "highest_phonon_energy_meV": 29}, "ground_state": {"method": "r²SCAN", "program": "dft", "energy_above_hull_meV_per_atom": 0, "magnetic_order": "none"}, "notes_on_the_results": {"notes": ["The density of states is averaged over much less than 0.1 eV, and a mean over that range differs from it.", "The anisotropic transition temperature is from equations that let the gap vary over the Fermi surface, and follow the density of states away from the Fermi level. At a quarter of that temperature, the middle 90% of the states at the Fermi level have gaps of 0.030 to 0.081 meV, a spread of 92% of their mean. With a transition under 1 K, that spread is unsure, and isn't among the values.", "With an eighth of the points on the mesh for the Fermi surface, λ comes out within 1%, and the transition within 0.1 K. The density of states on the mesh for the Fermi surface is 4% below the converged one, so λ is probably about as much too low. The figure that is given for the states at the Fermi level is the converged one, and not the mesh's. The phonons' own mesh wasn't refined. At q = (0.5, 0, 0) and q = (0.5, 0, 0.5) in the reciprocal axes of the cell that is given, where a distortion would double the primitive cell, the phonons are merely interpolated, so an instability there could be missed."]}, "run_times": {"this_property": ["r²SCAN single point, 2 runs (5 atoms): 7 s (135 k-points) and 10 s (1,152 k-points) on 4 vCPUs (Intel Xeon).", "r²SCAN relaxation (5 atoms, 525 k-points, 7 steps): 19 s on 4 vCPUs (Intel Xeon).", "r²SCAN relaxation (5 atoms, 1,152 k-points, 6 steps): 10 s on 16 vCPUs (Intel Xeon).", "r²SCAN DFPT electron–phonon coupling with its ground state, Boltzmann resistivity and Eliashberg equations (5 atoms, 486 k-points, 18-point q-mesh, 9,216-point fine k- and q-mesh): 12 min on 60 vCPUs (Intel Xeon).", "Together these used 12 vCPU-hours."]}}